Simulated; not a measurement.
{"formula": "BaLa2In2S7", "space_group": "Pbam", "property": "elastic stiffness", "method": {"name": "r²SCAN, from the stresses under strains of about 1% with the atoms relaxed, at 0 K", "program": "dft", "known_error": "In our tests of r²SCAN on semiconductors and insulators without moments, the bulk modulus was typically 6% from the measured one (167 crystals), and the shear modulus 4%, mostly too high (57)."}, "notes": ["The constants are the independent ones, in Voigt's notation, with x along a and y in the plane of a and b.", "The first three moduli are a polycrystal's, as Hill's means of Reuss's and Voigt's bounds, and they give the sound speeds and the Debye temperature. The hydrostatic bulk modulus is a single crystal's, in the limit of zero pressure. The minimum conductivity is Cahill's estimate of what vibrations alone would carry in the same solid fully disordered, at high temperature, and isn't the crystal's.", "An elastically stable crystal can still have unstable vibrations.", "The remaining notes are on the crystal's structure and ground state.", "The gap in r²SCAN is typically 20 to 30% too narrow, by our tests."], "structure": {"cell": {"a": 11.678, "b": 12.505, "c": 4.09}, "sites": [["Ba", "2a", 0, 0, 0], ["La", "4g", 0.1195, 0.3551, 0], ["In", "4h", 0.2087, 0.6212, 0.5], ["S", "2d", 0, 0.5, 0.5], ["S", "4g", 0.1402, 0.7141, 0], ["S", "4h", 0.0861, 0.1944, 0.5], ["S", "4h", 0.2136, 0.9373, 0.5]], "relaxed_in": "r²SCAN", "starting_structure": "a calculated one from the Open Quantum Materials Database"}, "values": {"bulk_modulus_GPa": 56.9, "shear_modulus_GPa": 30.7, "young_modulus_GPa": 78.0, "poisson_ratio": 0.27, "elastically_stable": true, "elastic_constants_GPa": {"C11": 89.8, "C12": 32.9, "C13": 39.3, "C22": 88.5, "C23": 38.0, "C33": 119, "C44": 32.3, "C55": 35.3, "C66": 25.0}, "density_g_per_cm3": 4.83, "hydrostatic_bulk_modulus_GPa": 56.2, "bulk_modulus_bounds_GPa": [56.2, 57.6], "shear_modulus_bounds_GPa": [30.4, 31.0], "universal_anisotropy_index": 0.13, "bulk_over_shear_modulus": 1.85, "young_moduli_along_x_y_z_GPa": [71.4, 71.0, 94.9], "linear_compressibilities_along_x_y_z_per_TPa": [6.85, 7.1, 3.86], "longitudinal_sound_speed_km_per_s": 4.5, "transverse_sound_speed_km_per_s": 2.52, "mean_sound_speed_km_per_s": 2.8, "debye_temperature_K": 286, "minimum_lattice_thermal_conductivity_W_per_m_K": 0.62}, "ground_state": {"method": "r²SCAN", "program": "dft", "energy_above_hull_meV_per_atom": 0, "magnetic_order": "none"}, "run_times": {"this_property": ["r²SCAN relaxation in a fixed cell for the elastic constants, 7 runs (24 atoms, 32 k-points): from 16 s (3 steps) to 75 s (6 steps) on 16 vCPUs, summing to 6.3 min."]}}